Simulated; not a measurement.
{"formula": "LiLaTh2N4", "space_group": "Cmcm", "property": "electric field gradients and quadrupole couplings", "method": {"name": "r²SCAN", "program": "dft", "known_error": "In our tests on 74 crystals, 83 quadrupole couplings of various elements lay typically 10% from the measured ones, and within 25% four times in five, though small ones can be far off."}, "notes": ["The gradients are for atoms at rest. Vzz is the tensor's principal value of largest size. A coupling is the size of eQVzz/h, for the isotope's tabulated quadrupole moment Q (Stone, IAEA, INDC(NDS)-0833, 2021). A site's number counts its element's sites in the structure's order.", "Spin–orbit coupling is left out, which can move the gradients at and beside Th. In our tests it moved some heavy elements' by next to nothing, and Bi's in Bi₂Se₃ by over half.", "We haven't compared a gradient at Th with measurement, so the known error doesn't cover it.", "The remaining notes are on the crystal's structure and ground state.", "With spin–orbit coupling a gap in r²SCAN is usually too narrow, so it needn't be nearer the real one than the gap without."], "caution": "Some of these results are doubtful; see the notes after them.", "values": {"sites": {"Li": {"Vzz_1e21_V_per_m2": 0.2, "asymmetry": 0.42, "isotope": "7Li", "quadrupole_coupling_size_MHz": 0.197, "highest_NQR_line_MHz": 0.101}, "La": {"Vzz_1e21_V_per_m2": 10.9, "asymmetry": 0.43, "isotope": "139La", "quadrupole_coupling_size_MHz": 54.2, "highest_NQR_line_MHz": 11.4}, "Th": {"Vzz_1e21_V_per_m2": 24.4, "asymmetry": 0.01, "isotope": "229Th", "quadrupole_coupling_size_MHz": 1836, "highest_NQR_line_MHz": 551}, "N1": {"Vzz_1e21_V_per_m2": 4.72, "asymmetry": 0.16, "Vzz_axis": "at 90° to its shortest bond (to Th)", "isotope": "14N", "quadrupole_coupling_size_MHz": 2.33, "highest_NQR_line_MHz": 1.84}, "N2": {"Vzz_1e21_V_per_m2": -2.47, "asymmetry": 0.12, "Vzz_axis": "along c", "isotope": "14N", "quadrupole_coupling_size_MHz": 1.22, "highest_NQR_line_MHz": 0.952}, "N3": {"Vzz_1e21_V_per_m2": 1.68, "asymmetry": 1.0, "isotope": "14N", "quadrupole_coupling_size_MHz": 0.831, "highest_NQR_line_MHz": 0.831}}}, "structure": {"cell": {"a": 3.655, "b": 11.86, "c": 11.883}, "sites": [["Li", "4c", 0, 0.167, 0.25], ["La", "4c", 0, 0.9, 0.25], ["Th", "8f", 0, 0.3679, 0.5598], ["N", "4a", 0, 0, 0], ["N", "4c", 0, 0.5471, 0.25], ["N", "8f", 0, 0.2602, 0.1132]], "relaxed_in": "r²SCAN", "starting_structure": "a calculated one from the Alexandria database"}, "ground_state": {"method": "r²SCAN", "program": "dft", "energy_above_hull_meV_per_atom": 3, "magnetic_order": "none"}, "notes_on_the_results": {"notes": ["By Löwdin's projections, N1's p orbital along the axis of Vzz holds 1.30 electrons, and the two across it 1.42 each on average; N2's p orbital along the axis of Vzz holds 1.43 electrons, and the two across it 1.39 each on average; N3's p orbital along the axis of Vzz holds 1.36 electrons, and the two across it 1.43 each on average. These counts move charge from anions to cations, so they compare only between sites with like neighbours, and to about 0.03 electron. In our tests an imbalance of under 0.2 electron followed the gradient poorly.", "Where the asymmetry is near 1, Vzz's sign and axis say little.", "The remaining notes are on the crystal's structure and ground state.", "At its size, the gap in r²SCAN is typically 20 to 40% too narrow, by our tests, and can be under half the real one."]}, "run_times": {"this_property": ["r²SCAN single point with electric field gradients (16 atoms, 180 k-points): 36 s on 4 vCPUs (Intel Xeon).", "r²SCAN single point (16 atoms, 180 k-points): 54 s on 4 vCPUs (Intel Xeon).", "Together these used 6.0 vCPU-minutes."]}}